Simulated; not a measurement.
{"formula": "La4AgSnO", "space_group": "Cmcm", "property": "orbital make-up of the electronic states", "method": {"name": "r²SCAN, with Löwdin's projections of the states", "program": "our DFT code", "known_error": "In our tests on 61 crystals, our DFT code and VASP agreed within 0.05 eV on a centre and 1 point on a share nine times in ten, but another choice of orbitals often changes a share by 10 to 60% of itself, and typically moves a centre by 0.1 eV, or by 0.3 for an early metal's d and 0.7 for a metal's p."}, "notes": ["Our DFT code projects the states on free atoms' orbitals, made orthogonal by Löwdin's method, and our own script averages over energy, so counts and shares are approximate.", "A shell's centre is the mean energy of the middle 80% of its filled states, over all its element's atoms, and its marks are the means around their 10% and 90% points. Its count includes its share of the bonds, so a formally empty shell has one too.", "What a shell has below the lowest energy that is counted, as in the 2s bands of N, O and F, is left out, so its count can be short.", "Energies are from the Fermi level, and states are counted down to −12 eV, or −17 for Sn 5s. A shell may have gaps between its marks, so its centre is a mean and needn't be a level. Weight in a distant band can pull a mark far out, and the centre too.", "Densities of states are of both spins, and are converged to about 5%, except beside narrow peaks and in dips. Those at the Fermi level are averaged over about 0.1 eV, so beside a steep edge they take in its tail.", "The rest of the states lies in shells that aren't named, such as most elements' outer s, or in no orbital, as between the atoms. Most metals' empty p shells aren't projected on, so their neighbours' counts and shares take in part of that weight.", "The d shell of La is wide enough to take in part of the neighbours' states, so its weight in the filled states and at the Fermi level can be too high.", "The f shell of La is empty in the free atom, so its count is mixed in from other states, and its weight in the filled states and at the Fermi level depends much on the projection.", "These states are calculated without spin–orbit coupling, which would split Sn 5p."], "structure": {"cell": {"a": 6.939, "b": 16.809, "c": 6.961}, "sites": [["La", "4c", 0, 0.059, 0.25], ["La", "4c", 0, 0.4207, 0.25], ["La", "8d", 0.25, 0.25, 0], ["Ag", "4c", 0, 0.8795, 0.25], ["Sn", "4c", 0, 0.6115, 0.25], ["O", "4c", 0, 0.2612, 0.25]], "relaxed_in": "r²SCAN", "starting_structure": "a calculated one from the Alexandria database"}, "values": {"filled_shells": {"La 5d": {"electrons_per_atom": 2.0, "centre_eV": -1.73, "lower_mark_eV": -5.7, "upper_mark_eV": -0.2}, "La 4f": {"electrons_per_atom": 0.1, "centre_eV": -2.2, "lower_mark_eV": -5.4, "upper_mark_eV": -0.2}, "Ag 4d": {"electrons_per_atom": 9.7, "centre_eV": -4.98, "lower_mark_eV": -5.1, "upper_mark_eV": -4.8}, "Sn 5s": {"electrons_per_atom": 1.4, "centre_eV": -7.04, "lower_mark_eV": -7.4, "upper_mark_eV": -6.3}, "Sn 5p": {"electrons_per_atom": 3.1, "centre_eV": -1.67, "lower_mark_eV": -2.4, "upper_mark_eV": -0.8}, "O 2p": {"electrons_per_atom": 4.7, "centre_eV": -5.27, "lower_mark_eV": -6.0, "upper_mark_eV": -4.3}}, "states_at_the_fermi_level_per_eV_per_atom": 0.49, "mean_states_per_eV_per_atom_in_ranges_from_the_fermi_level": {"−1.5 to 0 eV": 0.66, "−0.3 to 0 eV": 0.65, "0 to 0.3 eV": 0.87, "0 to 1.5 eV": 1.83}, "shares_at_the_fermi_level_percent": {"La 5d": 77, "La 4f": 8, "Sn 5p": 3, "Ag 4d": 1, "O 2p": 1, "the rest": 11}, "states_at_the_fermi_level_per_eV_per_atom_of_its_element": {"La 5d": 0.65, "La 4f": 0.065, "Ag 4d": 0.036, "Sn 5s": 0.006, "Sn 5p": 0.1, "O 2p": 0.02}}, "ground_state": {"method": "r²SCAN", "program": "our DFT code", "energy_above_hull_meV_per_atom": 63, "magnetic_order": "none"}, "notes_on_the_results": {"notes": ["Within 1.5 eV of the Fermi level the density of states, per eV and atom and averaged over about 0.1 eV, is highest (6.74) at the upper end of that range. Within 1.5 eV of the Fermi level it is lowest (0.41) at −1.05 eV."]}, "run_times": {"this_property": ["Our DFT code, r²SCAN single point with density of states (14 atoms, 180 k-points, 10×10×10 k-mesh for the density of states): 2.8 min on 16 vCPUs (Intel Xeon)."]}}